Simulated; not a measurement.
{"formula": "Y2ScInS6", "space_group": "R3", "property": "large polarons", "method": {"name": "r²SCAN, by Fröhlich's model and Feynman's solution of it, from the band masses, the Born charges and the vibrations at Γ", "program": "dft", "known_error": "In our tests on six simple semiconductors and halides, the electrons' coupling lay within 20% of the value that follows from measurements in five (listed by Devreese, arXiv:cond-mat/0004497) and was half of it in CuCl (whose measured phonon we took from memory), and holes, edges of d or f bands and compounds of Pb, Bi or Po weren't tested."}, "notes": ["Spin–orbit coupling is left out. Where an edge is made of the levels of In, other than s levels, it can change that carrier's mass severalfold, and the other values change with the mass.", "Masses are in electron masses, at the polar phonons' energy from each band edge, and α is the Fröhlich coupling. The model leaves out short-range forces, which can trap a carrier whatever its α.", "Here k is in the reciprocal vectors of the cell that is given.", "The remaining notes are on the crystal's structure and ground state.", "The gap in r²SCAN is typically 20 to 30% too narrow, by our tests."], "structure": {"cell": {"a": 6.731, "c": 17.961}, "sites": [["Y", "3a", 0, 0, 0], ["Y", "3a", 0, 0, 0.4954], ["Sc", "3a", 0, 0, 0.6978], ["In", "3a", 0, 0, 0.2024], ["S", "9b", 0.0415, 0.348, 0.7683], ["S", "9b", 0.0427, 0.684, 0.2684]], "relaxed_in": "r²SCAN", "starting_structure": "a calculated one from the Alexandria database"}, "values": {"electron_frohlich_coupling": 1.9, "electron_polaron_binding_meV": 78, "electron_polaron_mass_m_e": 1.4, "hole_frohlich_coupling": 1.77, "hole_polaron_binding_meV": 73, "hole_polaron_mass_m_e": 1.5, "mean_longitudinal_polar_phonon_meV": 40}, "ground_state": {"method": "r²SCAN", "program": "dft", "energy_above_hull_meV_per_atom": 52, "magnetic_order": "none"}, "notes_on_the_results": {"notes": ["ε∞ is 6.56 and ε₀ is 18.4, and 1/ε∞ − 1/ε₀, as a mean over directions, is 0.0981. The longitudinal polar modes that screen most lie between 26 and 45 meV.", "Electrons, at the zone-boundary point k = (0, 0.5, 1): the conductivity mass is 0.92, and α uses ⟨√m⟩² = 1.1. Summed over the polar modes, α is 1.90, and with a mean phonon of 40 meV the length √(ħ/2mω) is 9.4 Å. The polaron is bound by 77.8 meV, and its mass is 1.4. With the band's anisotropy, the coupling adds to the polaron's mass, to first order, as α = 2.32 would in a round band. By direction and band, the masses run from about 0.47 to 4.0 or more, so one mass stands for them only roughly.", "Holes, at Γ: the conductivity mass is 0.96, and α uses ⟨√m⟩² = 0.95. Summed over the polar modes, α is 1.77, and with a mean phonon of 40 meV the length √(ħ/2mω) is 10.0 Å. The polaron is bound by 72.6 meV, and its mass is 1.5. With the band's anisotropy, the coupling adds to the polaron's mass, to first order, as α = 2.24 would in a round band. By direction and band, the masses run from about 0.24 to 1.7 or more, so one mass stands for them only roughly. Another valley at a point near k = (0.45, −0.19, 0.3), 0.10 eV further from the gap, is left out.", "Each band within 0.12 eV of an edge is calculated out to 0.4 Å⁻¹ from it, and interpolated smoothly between the calculated directions. The conductivity mass is from the carriers' mean squared speed in those bands, by Boltzmann's weights. Their kT is set to two fifths of the phonons' energy, so that a parabolic band's current would be carried at that energy.", "For the coupling and the range of masses, a band is taken as a parabola in each direction, which understates α and the polaron's mass where it flattens further out. Where it doesn't reach the phonons' energy, the parabola is fitted where it comes nearest to that, and is rough. In the coupling, a split-off band counts by its Boltzmann factor at 300 K, or is left out if it's over 0.04 eV away and flat in some direction. A polaron's mass is the conductivity mass times the factor that Feynman's whole solution gives for the ellipsoid that best fits its band."]}, "run_times": {"this_property": ["r²SCAN DFPT Γ-point phonons, permittivity and Born charges with their ground state (10 atoms, 4×4×4 k-mesh, further k-points of its own for the field's response): 39 s on 16 vCPUs (Intel Xeon).", "r²SCAN single point with band energies (10 atoms, 50 k-points, bands at 189 k-points): 20 s on 16 vCPUs (Intel Xeon).", "r²SCAN single point with band energies, 4 runs (10 atoms, 50 k-points): from 16 s (bands at 15 k-points) to 59 s (bands at 77 k-points) on 4 vCPUs (Intel Xeon), summing to 1.8 min.", "Together these used 23 vCPU-minutes."]}}